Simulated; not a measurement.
{"formula": "ZnAs", "space_group": "Pbca", "property": "point defect", "of": {"defect": "Te on As's site"}, "method": {"name": "r²SCAN supercell at one k-point, searched from several starting structures in PBEsol, corrected for its size, and set against HSE06's band edges", "program": "VASP 6.6.1, with our DFT code for the band edges and the permittivity, and pydefect 0.10.1 for the correction"}, "notes": ["Charges from +1 to −1 were calculated, in a supercell of 64 atoms whose images lie 11.4 Å apart. There, at one mean-value k-point, away from Γ, VASP relaxed eleven defect structures with PBEsol, and then, with r²SCAN, the best at each charge that the defect held. A relaxation stops, often at its first step in the second functional, once it is predicted to gain under 4 meV more in the first or 8 meV in the second, and that gain is counted. One that runs out of steps may have up to 50 meV left. The size correction (after Kumagai and Oba) uses a static permittivity of 21 to 25 by axis."], "caution": "Some of these results are doubtful; see the notes after them.", "structure": {"cell": {"a": 5.676, "b": 7.24, "c": 7.563}, "sites": [["Zn", "8c", 0.0361, 0.1149, 0.1333], ["As", "8c", 0.1367, 0.5738, 0.8991]], "relaxed_in": "r²SCAN", "starting_structure": "a measured one from the Crystallography Open Database"}, "values": {"host_band_gap_eV": 0.9, "stable_charges": [1, -1], "further_charges_may_be_stable": true, "transition_levels": [{"charges": "+1/-1", "above_valence_band_eV": 0.8, "below_conduction_band_eV": 0.1}], "formation_energy_with_fermi_level_at_valence_band_top_eV": {"+1": 0.72, "-1": 2.32}, "formation_energy_with_fermi_level_in_mid_gap_eV": 1.17, "growth_for_these_energies": {"favours_the_defect": "most", "chemical_potentials_from_elements_at_0_K_eV": {"Te": -0.92, "As": -0.23}, "in_equilibrium_with": ["the phases into which the crystal would decompose, in its place", "solid Zn₃As₂ from the Materials Project", "solid ZnAs₂ from the Materials Project", "solid ZnTe from the Materials Project"]}}, "ground_state": {"method": "r²SCAN", "program": "our DFT code", "energy_above_hull_meV_per_atom": 23, "magnetic_order": "none"}, "notes_on_the_results": {"notes": ["Aligned by the mean electrostatic potential, HSE06's valence-band top lies 0.16 eV below r²SCAN's, and its conduction-band bottom 0.13 eV above r²SCAN's, whose gap is 0.61 eV with the supercell's settings. Unless it is said below, a deep level stays put while those edges move, so its depth changes by that edge's shift.", "The level (+1/−1) takes more than one electron at once, but there the charge 0 lies 0.10 eV higher by a hydrogen-like estimate, so near that a negative U isn't shown.", "At a charge of +1, it has 1 As at 2.61 Å and 4 Zn at 2.69 to 2.86 Å, where As had 1 As at 2.43 Å and 4 Zn at 2.47 to 2.66 Å. At a charge of −1, it has 5 Zn at 2.61 to 2.88 Å, where As had 1 As at 2.43 Å and 4 Zn at 2.47 to 2.66 Å (of which 1 As is now 3.33 Å away), and lies 0.4 Å off the site.", "These energies put the crystal 23 meV per atom above its competing phases of other formulas, which is within the functional's error, so it is taken as level with them, which narrows the chemical potentials' range or fixes them.", "The level (+1/−1) lies so near the conduction-band bottom that the charge −1 may not be stable. Only the nearest neighbours are listed, so longer bonds may be left out.", "The remaining notes are on the crystal's structure and ground state.", "At its size, the gap in r²SCAN is typically 20 to 40% too narrow, by our tests, and can be under half the real one."], "on_the_method": {"known_error": "Twenty donors' levels were 0.15 eV from measured ones on average, but the seven deeper than 0.1 eV were 0.4 off and the worst 1.4; formation energies were 0.5 eV off for Schottky and Frenkel pairs, nearly all in halides, and a like calculation of neutral oxygen vacancies was 0.8 eV off."}}, "run_times": {"this_property": ["Our DFT code, r²SCAN single point (16 atoms, 36 k-points): 6 s on 4 vCPUs (Intel Xeon 6975P-C).", "Our DFT code, HSE06 single point with band energies (16 atoms, 54 k-points, bands at 7 k-points): 4.7 min on 16 vCPUs (AMD EPYC).", "Our DFT code, r²SCAN single point with band energies (16 atoms, 64 k-points, bands at 4 k-points): 10 s on 4 vCPUs (Intel Xeon 6975P-C).", "Our DFT code, r²SCAN DFPT Γ-point phonons, permittivity and Born charges with their ground state (16 atoms, 72 k-points, 336-point k-mesh for the density and further k-points of its own for the field's response): 9 s on one H100 GPU.", "pydefect, finite-size charge corrections, 11 runs: 2 to 3 s each on 4 vCPUs (AMD EPYC), summing to 27 s.", "Its runs, timed or not, include those on the perfect crystal, and any on an element, but not those behind its hull of competing phases."]}}